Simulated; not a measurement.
{"subject": "2H-MoTe₂ with F on 1% of the Te sites (2.6×10²⁰ cm⁻³)", "series": ["Dopants on 1% of the Te sites of 2H-MoTe₂ (2.6×10²⁰ cm⁻³)", "F on Te in 2H-MoTe₂"], "host": {"name": "2H-MoTe₂", "space_group": "P6_3/mmc", "conventional_vectors_ang": {"a": [3.542, 0.0, 0.0], "b": [-1.771, 3.068, 0.0], "c": [0.0, 0.0, 14.181]}, "about": "Its lattice was relaxed beforehand in our DFT code, with r²SCAN+rVV10. It's the bulk layered crystal, and not a monolayer. Where the cell has several layers, only one holds a dopant.", "conduction_edge_at": "0.58 of the way from Γ to K", "valence_edge_at": "Γ"}, "cell": {"about": "One neutral dopant in a periodic cell with the undoped lattice, so the dopants form an ordered array, all of them substitutional, with no pairs, clusters or compensating defects. It doesn't show whether so much can be dissolved, or how much of it would be active in a real sample. In particular, one neutral dopant can't form a negative DX centre by taking another's electron.", "formula": "Mo50Te99F", "nearest_dopants_apart_ang": 14.2, "vectors_ang": [[0.0, 0.0, -14.181], [8.856, -15.338, 0.0], [-8.856, -15.338, 0.0]]}, "structure": {"method": "r²SCAN+rVV10 in VASP 6.6.1 (our patched build), on a k-mesh of 2×2×2, shifted off Γ, with our own optimiser. PBEsol first relaxed 6 starts with no symmetry in a cell of 72 atoms: the dopant on its site, with its neighbours moved out or in, with a bond broken in either of two ways, and shaken. r²SCAN+rVV10 then relaxed the lowest few there, each with the symmetry that it nearly had, and the best once more with no symmetry and a bond stretched. The lowest, and up to three others that might be lower at this concentration, were then relaxed in this cell. A form with less symmetry is taken only if it's lower by about 0.03 eV. In r²SCAN+rVV10, a dopant whose valence differs from the replaced atom's began with a moment, and unless one is given lost it, or was lower without it. A hybrid's own relaxation, which wasn't run, might trap a carrier that this leaves free.", "site": "Te site, beside 3 Mo", "point_group": "m", "keeps_the_site's_symmetry": false, "dopant's_move_ang": 0.69, "bonds_ang": ["Mo 2.176", "Mo 2.176", "Mo 2.812"], "moment_bohr_magnetons": 1.0, "the_replaced_atom's_bonds_ang": ["Mo 2.722", "Mo 2.722", "Mo 2.722"], "atoms_near_the_dopant_ang": ["F 0.000 0.000 0.000", "Mo 0.247 1.786 1.218", "Mo -1.423 -1.107 1.218", "Mo 2.135 -1.232 1.354", "Te 0.337 -0.195 3.085", "Te -1.461 2.855 -0.602", "Te -3.203 -0.163 -0.602", "Te -1.436 -3.147 -0.588", "Te 2.007 2.818 -0.588", "Te 2.045 -3.160 -0.571", "Te 3.759 -0.191 -0.571", "Mo -3.224 1.861 1.209"], "other_forms": [{"energy_over_it_eV": 0.17, "site": "Te site, beside 3 Mo", "point_group": "3m", "keeps_the_site's_symmetry": true, "dopant's_move_ang": 0.6, "bonds_ang": ["Mo 2.281", "Mo 2.281", "Mo 2.281"], "moment_bohr_magnetons": 0.95}], "notes": ["Another site or form lies close, and the other methods might prefer it."]}, "lattice_strain": {"method": "r²SCAN+rVV10 in VASP 6.6.1 (our patched build): the doped cell's stress, less the undoped cell's and corrected for the plane waves' cutoff and the forces left on its atoms, over the host's stiffness. This is the strain that would free the cell, to first order, averaged over the dopant's orientations. It includes the free carriers' own effect. The bands below are at the undoped lattice, and the gap's further change is the undoped host's under this strain, in r²SCAN+rVV10.", "known_error": "Against measured lattices, for 17 dopants in Si, Ge, diamond, GaAs, GaSb and two oxides, the median error in the strain over the dopants' density was 0.25 Å³, or 9%, with every sign right, which passed our check. In those oxides, Nb's in SrTiO₃ was 1% too large, and Sn's in In₂O₃ 37% too small. It has no layered host.", "mean_linear_strain_percent": -0.07, "by_axis_percent": {"across c": -0.131, "along c": 0.054}, "linear_strain_over_the_dopants'_density_ang3": -2.68, "gap's_further_change_eV": 0.006}, "bands": {"method": "Each method is a self-consistent run in VASP 6.6.1 (our patched build) on the structure above, with a Gaussian smearing of 0.08 eV and no spin–orbit coupling. Our own script unfolds its orbitals by projecting them on the host's Bloch states. A doped cell's band edge is where most of the weight of the host's edge state has gone, so the dopant's own states may lie in the gap beyond it. Where the dopant splits degenerate states, an edge or valley is the mean of those that fold onto one k-point of the cell. Changes are from the same cell with no dopant, and an edge's own shift is against the mean potential at the cores of the host's atoms beyond the dopant's neighbours. A share on an atom is that of the weight within all the atoms' spheres. Carriers count as free where over half of their orbital (or 35%, if that gives a whole number of them) lies on the host's few states nearest the edge, or nearly all on its nearest dozen, and the edge itself holds some. Two filled orbitals that share one such state evenly count as one. The plane waves reach 430 eV, with the PAW files F, Mo_sv and Te_GW. The array folds host states near the conduction edge onto each other, and the dopant's self-consistent potential mixes them. The scattering potential is the root-mean-square matrix element between those that first become nearly level, about 0.00 eV from the edge and 0.71 Å⁻¹ apart, times the cell's volume. Where a second band is nearly level at the same wavevector, the mean includes the element with it too, which may be zero by symmetry. In the Born approximation the rate of scattering between them goes as its square. It isn't a mobility, and says nothing of scattering between other states. It's left out where the dopant mixes them strongly with further levels. Levels are from the doped cell's valence edge, and their ranges are over the k-points that were run. The dopant's own are the states with over a quarter of their weight on it, within the energies that were looked at.", "known_error": "Which of a dopant's carriers are bound, and its own levels, weren't checked against measurements, and one dopant in a cell can't be a mixture of charge states. Mo on 6.25% of In₂O₃'s In sites has no free electrons here in HSE06, though measured Mo-doped films have 2 to 5×10²⁰ cm⁻³. In our tests on F in ZnO and Al in Si, a cutoff of 620 eV with finer grids moved the meta-GGAs' change of gap, Fermi level and mass by at most 1%. For Al in 54 atoms of Si, a finer k-mesh moved HSE06's by 3%, 1% and under 1%. The array's shape matters. For 147 dopants in two shapes of cell, scaled to one concentration, r²SCAN's change of gap differed by a median of 0.012 eV (28% of it), and for one in ten by over 0.04 eV, or more than its own size. ", "r²SCAN, a meta-GGA": {"k_mesh": "2×2×2, shifted off Γ", "spin": "It was started with a moment, and the array's moments are all parallel. An edge's level is the two spins' mean.", "outcome": "It gives no free carriers.", "moment_bohr_magnetons": {"cell": 1.0, "in_the_dopant's_sphere": 0.03, "in_its_neighbours'": 1.01}, "undoped_gap_eV": 0.878, "gap_change_eV": 0.004, "conduction_edge": {"shift_eV": 0.007, "weight_kept_percent": 96, "on_the_dopant_percent": 0.3, "minority_spin_over_majority_eV": -0.001}, "valence_edge": {"shift_eV": 0.002, "weight_kept_percent": 98, "on_the_dopant_percent": 0.1, "minority_spin_over_majority_eV": 0.008}, "gap_between_the_cell's_filled_and_empty_bands_at_the_k_points_run_eV": 0.62, "next_valleys": [{"band": "conduction", "at": "K", "from_the_edge_when_undoped_eV": 0.138, "change_eV": -0.028}, {"band": "valence", "at": "K", "from_the_edge_when_undoped_eV": 0.071, "change_eV": 0.007}], "conduction_band_at_the_level_that_one_electron_for_each_dopant_would_reach": {"slope_over_the_undoped_band's": 0.95, "at_each_pair_of_k_points": [0.95, 0.95], "with_only_the_seven_nearest_put_down_to_the_array": 0.95, "with_the_array's_own_slowing": 0.93, "weight_kept_percent": 95, "on_the_dopant_percent": 0.1, "on_the_replaced_atom_when_undoped_percent": 0.2}, "scattering_potential_for_electrons_eV_ang3": 23.0, "impurity_bands_in_the_gap": [{"spin": "majority", "mean_eV": 0.24, "range_eV": [0.24, 0.24], "filled_percent": 100, "on_the_dopant_percent": 4, "on_its_neighbours_percent": 52, "can_hold_electrons": 1}], "energies_looked_at_eV": [-1.2, 1.6], "notes": ["The cell's own gap is narrower than that between these edges, since other states lie between them."]}, "TASK, a meta-GGA made for band gaps": {"k_mesh": "2×2×2, shifted off Γ", "spin": "It was started with a moment, and the array's moments are all parallel. An edge's level is the two spins' mean.", "outcome": "It gives no free carriers.", "moment_bohr_magnetons": {"cell": 1.0, "in_the_dopant's_sphere": 0.03, "in_its_neighbours'": 1.22}, "undoped_gap_eV": 1.086, "gap_change_eV": 0.002, "conduction_edge": {"shift_eV": 0.003, "weight_kept_percent": 93, "on_the_dopant_percent": 0.3, "minority_spin_over_majority_eV": 0.003}, "valence_edge": {"shift_eV": 0.001, "weight_kept_percent": 98, "on_the_dopant_percent": 0.1, "minority_spin_over_majority_eV": 0.011}, "gap_between_the_cell's_filled_and_empty_bands_at_the_k_points_run_eV": 0.752, "next_valleys": [{"band": "conduction", "at": "K", "from_the_edge_when_undoped_eV": 0.026, "change_eV": -0.028}, {"band": "valence", "at": "K", "from_the_edge_when_undoped_eV": 0.04, "change_eV": 0.008}], "scattering_potential_for_electrons_eV_ang3": 34.0, "impurity_bands_in_the_gap": [{"spin": "majority", "mean_eV": 0.29, "range_eV": [0.28, 0.29], "filled_percent": 100, "on_the_dopant_percent": 4, "on_its_neighbours_percent": 53, "can_hold_electrons": 1}], "energies_looked_at_eV": [-1.2, 1.8], "notes": ["The cell's own gap is narrower than that between these edges, since other states lie between them."]}, "LAK, a meta-GGA made for gaps and bonding": {"k_mesh": "2×2×2, shifted off Γ", "spin": "It was started with a moment, and the array's moments are all parallel. An edge's level is the two spins' mean.", "outcome": "It gives no free carriers.", "moment_bohr_magnetons": {"cell": 1.0, "in_the_dopant's_sphere": 0.04, "in_its_neighbours'": 1.12}, "undoped_gap_eV": 0.942, "gap_change_eV": 0.005, "conduction_edge": {"shift_eV": 0.006, "weight_kept_percent": 96, "on_the_dopant_percent": 0.2, "minority_spin_over_majority_eV": -0.001}, "valence_edge": {"shift_eV": 0.001, "weight_kept_percent": 98, "on_the_dopant_percent": 0.1, "minority_spin_over_majority_eV": 0.009}, "gap_between_the_cell's_filled_and_empty_bands_at_the_k_points_run_eV": 0.723, "next_valleys": [{"band": "conduction", "at": "K", "from_the_edge_when_undoped_eV": 0.171, "change_eV": -0.032}, {"band": "valence", "at": "K", "from_the_edge_when_undoped_eV": 0.025, "change_eV": 0.007}], "conduction_band_at_the_level_that_one_electron_for_each_dopant_would_reach": {"slope_over_the_undoped_band's": 0.96, "at_each_pair_of_k_points": [0.95, 0.96], "with_only_the_seven_nearest_put_down_to_the_array": 0.95, "with_the_array's_own_slowing": 0.94, "weight_kept_percent": 96, "on_the_dopant_percent": 0.1, "on_the_replaced_atom_when_undoped_percent": 0.2}, "scattering_potential_for_electrons_eV_ang3": 25.0, "impurity_bands_in_the_gap": [{"spin": "majority", "mean_eV": 0.19, "range_eV": [0.19, 0.2], "filled_percent": 100, "on_the_dopant_percent": 4, "on_its_neighbours_percent": 49, "can_hold_electrons": 1}], "energies_looked_at_eV": [-1.2, 1.7], "notes": ["The cell's own gap is narrower than that between these edges, since other states lie between them."]}, "no_result": {"HSE06": "It wasn't run in this cell."}, "agreement": "The methods agree on the number of free carriers. At the undoped lattice the gap changes by no more than 0.01 eV in r²SCAN, TASK and LAK."}, "run_times": ["PBEsol relaxation of a doped cell in VASP, 6 runs (72 atoms): 638 to 1,423 s each on 16 vCPUs (AMD EPYC).", "r²SCAN+rVV10 relaxation of a doped cell in VASP, 7 runs (72 to 150 atoms): 4,700 to 10,520 s each on 32 vCPUs (AMD EPYC, Intel Xeon).", "r²SCAN bands of the doped cell in VASP (150 atoms): 13,299 s on 32 vCPUs (Intel Xeon).", "r²SCAN bands of the undoped cell in VASP (150 atoms): 3,066 s on 32 vCPUs (AMD EPYC).", "TASK bands of the doped cell in VASP (150 atoms): 11,188 s on 32 vCPUs (AMD EPYC).", "TASK bands of the undoped cell in VASP (150 atoms): 3,584 s on 32 vCPUs (Intel Xeon).", "LAK bands of the doped cell in VASP (150 atoms): 9,769 s on 32 vCPUs (AMD EPYC).", "LAK bands of the undoped cell in VASP (150 atoms): 2,663 s on 32 vCPUs (Intel Xeon).", "r²SCAN+rVV10 stress of the doped cell in VASP (150 atoms): 11,804 s on 32 vCPUs (AMD EPYC).", "r²SCAN+rVV10 stress of the undoped cell in VASP (150 atoms): 3,216 s on 32 vCPUs (AMD EPYC)."]}